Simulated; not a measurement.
{"formula": "Mg3Pd3Au2", "space_group": "Pmmm", "property": "orbital make-up of the electronic states", "method": {"name": "r²SCAN, with Löwdin's projections of the states", "program": "our DFT code", "known_error": "In our tests on 61 crystals, our DFT code and VASP agreed within 0.05 eV on a centre and 1 point on a share nine times in ten, but another choice of orbitals often changes a share by 10 to 60% of itself, and typically moves a centre by 0.1 eV, or by 0.3 for an early metal's d and 0.7 for a metal's p."}, "notes": ["Our DFT code projects the states on free atoms' orbitals, made orthogonal by Löwdin's method, and our own script averages over energy, so counts and shares are approximate.", "A shell's centre is the mean energy of the middle 80% of its filled states, over all its element's atoms, and its marks are the means around their 10% and 90% points. Its count includes its share of the bonds, so a formally empty shell has one too.", "Energies are from the Fermi level, and states are counted down to −12 eV. A shell may have gaps between its marks, so its centre is a mean and needn't be a level. Weight in a distant band can pull a mark far out, and the centre too.", "Densities of states are of both spins, and are converged to about 5%, except beside narrow peaks and in dips. Those at the Fermi level are averaged over about 0.1 eV, so beside a steep edge they take in its tail.", "These states are calculated without spin–orbit coupling, which would split Au 5d."], "caution": "Some of these results are doubtful; see the notes after them.", "structure": {"cell": {"a": 3.901, "b": 4.106, "c": 8.063}, "sites": [["Mg", "1a", 0, 0, 0], ["Mg", "2r", 0, 0.5, 0.2738], ["Pd", "1c", 0, 0, 0.5], ["Pd", "1f", 0.5, 0.5, 0], ["Pd", "1h", 0.5, 0.5, 0.5], ["Au", "2s", 0.5, 0, 0.2495]], "relaxed_in": "r²SCAN", "starting_structure": "a calculated one from the Alexandria database"}, "values": {"filled_shells": {"Pd 4d": {"electrons_per_atom": 9.6, "centre_eV": -2.85, "lower_mark_eV": -5.0, "upper_mark_eV": -1.5}, "Au 5d": {"electrons_per_atom": 9.8, "centre_eV": -4.99, "lower_mark_eV": -5.8, "upper_mark_eV": -2.8}}, "states_at_the_fermi_level_per_eV_per_atom": 0.22, "mean_states_per_eV_per_atom_in_ranges_from_the_fermi_level": {"−1.5 to 0 eV": 0.43, "−0.3 to 0 eV": 0.22, "0 to 0.3 eV": 0.23, "0 to 1.5 eV": 0.29}, "shares_at_the_fermi_level_percent": {"Pd 4d": 20, "Au 5d": 5, "the rest": 75}, "states_at_the_fermi_level_per_eV_per_atom_of_its_element": {"Pd 4d": 0.12, "Au 5d": 0.043}}, "ground_state": {"method": "r²SCAN", "program": "our DFT code", "energy_above_hull_meV_per_atom": 11, "magnetic_order": "none"}, "notes_on_the_results": {"notes": ["Within 1.5 eV of the Fermi level the density of states, per eV and atom and averaged over about 0.1 eV, is highest (1.11) at the lower end of that range. Within 1.5 eV of the Fermi level it is lowest (0.21) at −0.05 eV.", "The rest of the states lies in shells that aren't named, such as most elements' outer s, or in no orbital, as between the atoms. At the Fermi level it is so large that the named shells are a poor description. Most metals' empty p shells aren't projected on, so their neighbours' counts and shares take in part of that weight."]}, "run_times": {"this_property": ["Our DFT code, r²SCAN single point with density of states (8 atoms, 405 k-points, 2,176-point k-mesh for the density of states): 18 s on 16 vCPUs (AMD EPYC)."]}}